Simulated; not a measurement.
{"formula": "Co2NiZn", "space_group": "P4mm", "property": "plasma frequency and Fermi velocity", "method": {"name": "r²SCAN", "program": "The DFT code and BoltzTraP2 26.3.1", "known_error": "In our tests on 28 metals, its plasma frequencies missed the measured ones by 13% in the median and were mostly too high, most of all in the magnets Fe and FeSn, at 1.7 and 2.6 times the measured."}, "notes": ["BoltzTraP2 interpolated the bands from 240 irreducible k-points. The sums over the Fermi surface are at 300 K, without spin–orbit coupling. The plasma frequency is Drude's, unscreened. All electrons are taken to have one mean free path λ, which isn't calculated. Correlations that make electrons heavier are left out.", "These are the figures of the magnetic order that is given, and can change much with that order.", "The remaining notes are on the crystal's structure and ground state.", "r²SCAN puts the magnetic metals Cr, Fe and Co too low in energy beside many of their compounds, so one that has been made can seem unstable, most of all where that element is among its competing phases.", "r²SCAN can give a metal moments that are too large, or that the real one lacks, and can choose the wrong order."], "structure": {"cell": {"a": 2.543, "c": 6.976}, "sites": [["Co", "1a", 0, 0, 0], ["Co", "1b", 0.5, 0.5, 0.237], ["Ni", "1a", 0, 0, 0.4767], ["Zn", "1b", 0.5, 0.5, 0.7312]], "relaxed_in": "r²SCAN", "starting_structure": "a calculated one from the Alexandria database"}, "values": {"plasma_frequency_eV": 4.53, "rms_fermi_velocity_1e5_m_per_s": 3.77, "resistivity_times_mean_free_path_1e-16_ohm_m2": 10.1, "lowest_plasma_frequency_eV": 2.94, "highest_plasma_frequency_eV": 5.14, "resistivity_times_mean_free_path_along_best_axis_1e-16_ohm_m2": 7.66, "resistivity_times_mean_free_path_along_worst_axis_1e-16_ohm_m2": 28.6}, "ground_state": {"method": "r²SCAN", "program": "dft", "energy_above_hull_meV_per_atom": 88, "magnetic_order": "antiferromagnetic"}, "notes_on_the_results": {"notes": ["The plasma frequency is 5.14 eV in the ab plane and 2.94 along c, with a root mean square of 4.53. On their own k-mesh, these sums have 0.62 states per eV and atom at the Fermi level.", "The resistivity times λ is 7.66 × 10⁻¹⁶ Ω m² in the ab plane and 28.6 along c, with a harmonic mean of 10.1."]}, "run_times": {"this_property": ["r²SCAN single point with band energies, 3 runs (8 atoms, 2,352 k-points, spin-polarised): from 15 s (bands at 240 k-points) to 26 s (bands at 100 k-points) on 16 vCPUs, summing to 63 s.", "BoltzTraP2, band interpolation and Boltzmann transport, 2 runs (8 atoms, 18 bands): 12 s (100 irreducible k-points) and 14 s (240 irreducible k-points) on 4 vCPUs (AMD EPYC).", "Together these used 19 vCPU-minutes."]}}